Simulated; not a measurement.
{"material": "amorphous Hf₇₆La₁₆Si₈ oxynitride with 44% N", "family": "amorphous high-κ oxides", "design": {"base": "Hf", "second": "Si", "second_percent": 8, "third": "La", "third_percent": 16, "fourth": null, "fourth_percent": 0, "nitrogen": 44}, "nominal_atomic_percent": {"Hf": 29.53, "La": 6.22, "N": 26.9, "O": 34.24, "Si": 3.11}, "method": "One cell of this glass, which learned potentials quenched from the melt and DFT then relaxed. One cell's values scatter about the glass's. Springs kept the hot anions from pairing. So fast a quench leaves more disorder than a real glass has, and the composition may really crystallise or unmix. VASP then calculated the cells in r²SCAN+rVV10 at one k-point, without spin. A cell counts as relaxed if no force is over 0.15 eV/Å. A learned potential proposes how the ions follow a strain or a field, and directions in which it slides are pinned. That can leave one cell's modulus a fifth too high. The moduli are Voigt's averages, an upper bound. Neighbours are counted within 1.32 times the cation's usual distance to its three nearest anions, and their means are over the cations. The mean bond length averages each kind of bond's median. The formation energy is from the elements' crystals and molecules, whose runs had their own cutoff and k-meshes, with no correction. The electrons' responses are plain r²SCAN's. The spectrum is of independent electrons on a finer mesh, with the empty bands raised by HSE06's shift. Tauc's line is fitted where α is 30,000 to 200,000 per cm, and no gap is given where it ends well below the cells' lowest transitions. The index is at 633 nm, from ε∞ in a finite field, with that spectrum's dispersion.", "check_against_measurements": {"summary": "Against measurements on dense films and bulk glasses of oxides and oxynitrides, this method's mean error, and its root-mean-square error in a change, were: density 1% low and 5% (45 cases); Young's modulus 18% low and 21% (29 cases); index 1% high and 3% (34 cases); dielectric constant κ 3% low and 37% (76 cases); Tauc gap 13% low and 23% (31 cases, and 1 with no value). Over amorphous materials of all sorts, they were 1% high and 2% for 50 bond lengths, and 1% high and 13% for 53 coordination numbers. No formation energy or thermal conductivity was compared.", "properties": {"density": {"bar": "met", "least_change_taken_as_resolved": "12%"}, "Young's modulus": {"bar": "missed, with an error in a change of 21% (23% among films), against a bar of 11% and 64% for predicting no change", "least_change_taken_as_resolved": "26%"}, "refractive index": {"bar": "missed, with an error in a change of 4.1% among films, against a bar of 3.5% and 19% for predicting no change", "least_change_taken_as_resolved": "7%"}, "dielectric constant κ": {"bar": "missed, with an error in a change of 37% (45% among films), against a bar of 15% and 90% for predicting no change", "least_change_taken_as_resolved": "57%"}, "Tauc gap": {"bar": "missed, with an error in a change of 23%, against a bar of 9% and 39% for predicting no change", "least_change_taken_as_resolved": "26%"}, "mean bond length": {"bar": "missed, with an error in a change of 2.7% among films, against a bar of 2% and 22% for predicting no change", "least_change_taken_as_resolved": "4%"}, "mean coordination number": {"bar": "missed, with an error in a change of 13% (15% among films), against a bar of 10% and 69% for predicting no change", "least_change_taken_as_resolved": "17%"}}}, "atoms_in_the_cell": {"Hf": 29, "La": 6, "N": 26, "O": 34, "Si": 3}, "density_g_per_cm3": 8.721, "youngs_modulus_gpa": 141.834, "mean_coordination": 5.842, "mean_bond_length_angstrom": 2.173, "formation_energy_ev_per_atom": -2.803, "static_dielectric_constant": 20.73, "refractive_index": 2.32, "tauc_gap_ev": 3.608, "bulk_modulus_gpa": 130.531, "shear_modulus_gpa": 53.77, "electronic_dielectric_constant": 5.114, "hse06_gap_between_levels_at_gamma_ev": 3.842, "failures": [], "structure_from_the_learned_potential": {"cubic_cell_side_angstrom": 11.011, "positions_angstrom": {"Hf": [[5.273, 10.878, 3.491], [9.292, 6.684, 4.944], [10.552, 2.168, 8.499], [0.478, 4.052, 3.333], [6.102, 5.634, 4.94], [2.143, 0.004, 7.249], [9.101, 10.515, 10.5], [7.972, 4.452, 8.342], [1.345, 8.76, 4.396], [4.075, 9.199, 8.882], [0.232, 1.252, 1.304], [4.415, 8.729, 5.422], [5.874, 10.363, 0.325], [0.944, 8.324, 9.438], [6.311, 2.745, 2.457], [5.851, 4.623, 10.788], [0.071, 7.459, 1.493], [3.294, 6.843, 10.821], [3.107, 2.37, 2.155], [4.281, 2.801, 5.595], [8.182, 5.421, 2.219], [2.907, 9.465, 1.793], [0.549, 1.174, 4.969], [2.764, 0.731, 10.289], [8.561, 7.386, 10.862], [3.013, 6.091, 3.55], [5.486, 7.685, 1.906], [6.783, 7.265, 7.827], [8.379, 2.546, 10.8]], "La": [[6.601, 0.953, 8.351], [9.791, 9.821, 6.662], [2.933, 6.011, 7.067], [8.559, 9.869, 3.143], [8.17, 2.547, 5.189], [0.548, 4.496, 10.743]], "N": [[2.443, 1.876, 6.079], [2.997, 7.485, 8.86], [1.99, 1.733, 8.739], [6.804, 4.088, 3.801], [3.405, 7.26, 1.89], [10.229, 8.664, 10.665], [6.866, 3.206, 9.535], [1.253, 6.765, 10.883], [9.944, 5.489, 6.601], [1.235, 1.828, 3.141], [8.454, 7.699, 6.598], [0.858, 3.83, 7.701], [7.37, 0.758, 10.859], [8.65, 6.49, 8.945], [3.832, 9.944, 6.937], [1.114, 10.317, 5.587], [1.039, 8.958, 2.409], [6.251, 9.594, 2.212], [2.068, 10.089, 9.186], [4.443, 8.762, 0.096], [0.024, 7.879, 7.731], [7.592, 3.694, 1.207], [6.697, 6.32, 0.916], [2.667, 7.398, 5.131], [10.265, 1.369, 10.377], [3.518, 9.745, 3.732]], "O": [[2.546, 4.162, 2.805], [10.677, 3.297, 1.587], [4.797, 3.277, 1.257], [9.638, 5.009, 3.674], [4.671, 0.216, 9.693], [6.068, 9.848, 4.983], [1.324, 4.928, 5.222], [4.493, 1.94, 3.706], [10.975, 0.889, 7.096], [9.077, 7.723, 2.046], [10.319, 8.327, 4.603], [1.707, 10.909, 0.809], [0.919, 6.049, 2.785], [9.708, 11.008, 1.576], [9.604, 3.828, 9.557], [5.961, 2.053, 6.273], [7.572, 6.688, 3.926], [3.653, 3.707, 7.437], [4.204, 4.766, 4.979], [5.263, 7.043, 6.455], [3.919, 5.029, 10.503], [6.222, 5.716, 9.048], [10.657, 3.138, 5.236], [2.04, 2.39, 0.437], [8.681, 10.742, 8.531], [5.019, 6.983, 3.789], [7.514, 9.107, 10.84], [4.252, 0.428, 1.453], [8.714, 2.575, 7.498], [7.145, 5.007, 6.551], [9.602, 0.519, 4.714], [7.057, 1.101, 3.356], [9.673, 5.759, 0.733], [6.087, 8.954, 8.483]], "Si": [[9.68, 6.886, 7.631], [0.169, 4.399, 6.256], [2.26, 2.837, 7.528]]}}, "structure_relaxed_by_dft": {"cubic_cell_side_angstrom": 11.006, "positions_angstrom": {"Hf": [[5.262, 10.89, 3.506], [9.264, 6.677, 4.921], [10.575, 2.155, 8.497], [0.467, 4.033, 3.324], [6.076, 5.637, 4.925], [2.161, 0.007, 7.227], [9.104, 10.506, 10.499], [7.995, 4.454, 8.319], [1.334, 8.752, 4.393], [4.101, 9.206, 8.901], [0.24, 1.246, 1.306], [4.409, 8.72, 5.417], [5.901, 10.379, 0.334], [0.952, 8.32, 9.432], [6.294, 2.729, 2.441], [5.852, 4.605, 10.789], [0.058, 7.448, 1.492], [3.298, 6.82, 10.825], [3.108, 2.367, 2.146], [4.286, 2.816, 5.588], [8.168, 5.412, 2.217], [2.915, 9.459, 1.798], [0.526, 1.172, 4.964], [2.763, 0.741, 10.278], [8.543, 7.369, 10.85], [2.996, 6.075, 3.548], [5.508, 7.695, 1.915], [6.771, 7.243, 7.814], [8.41, 2.571, 10.819]], "La": [[6.616, 0.997, 8.362], [9.79, 9.82, 6.657], [2.888, 6.025, 7.075], [8.535, 9.88, 3.136], [8.155, 2.558, 5.198], [0.565, 4.483, 10.747]], "N": [[2.443, 1.888, 6.063], [3.015, 7.496, 8.872], [1.986, 1.747, 8.73], [6.783, 4.077, 3.795], [3.413, 7.256, 1.887], [10.216, 8.635, 10.649], [6.902, 3.209, 9.544], [1.249, 6.751, 10.871], [9.903, 5.46, 6.596], [1.208, 1.856, 3.14], [8.458, 7.695, 6.583], [0.881, 3.856, 7.687], [7.394, 0.776, 10.87], [8.653, 6.482, 8.923], [3.849, 9.928, 6.95], [1.117, 10.315, 5.584], [1.051, 8.945, 2.401], [6.255, 9.602, 2.232], [2.074, 10.097, 9.192], [4.461, 8.764, 0.117], [0.06, 7.829, 7.721], [7.553, 3.714, 1.196], [6.684, 6.31, 0.916], [2.651, 7.386, 5.127], [10.296, 1.352, 10.367], [3.514, 9.748, 3.735]], "O": [[2.533, 4.154, 2.796], [10.614, 3.285, 1.569], [4.773, 3.288, 1.246], [9.622, 4.994, 3.683], [4.68, 0.24, 9.706], [6.056, 9.834, 4.981], [1.288, 4.956, 5.191], [4.476, 1.95, 3.71], [10.995, 0.855, 7.104], [9.065, 7.694, 2.05], [10.31, 8.314, 4.585], [1.736, 10.932, 0.835], [0.909, 6.024, 2.749], [9.714, 10.988, 1.568], [9.622, 3.814, 9.536], [5.958, 2.035, 6.269], [7.543, 6.691, 3.909], [3.664, 3.717, 7.428], [4.178, 4.765, 4.96], [5.251, 7.042, 6.444], [3.899, 5.009, 10.484], [6.246, 5.716, 9.066], [10.659, 3.122, 5.247], [2.015, 2.402, 0.438], [8.684, 10.76, 8.523], [4.994, 6.98, 3.784], [7.526, 9.113, 10.894], [4.286, 0.436, 1.481], [8.717, 2.568, 7.489], [7.125, 5.005, 6.537], [9.569, 0.51, 4.748], [7.06, 1.108, 3.36], [9.653, 5.756, 0.709], [6.108, 8.925, 8.522]], "Si": [[9.679, 6.871, 7.612], [0.159, 4.404, 6.247], [2.272, 2.848, 7.52]]}}, "run_times": ["melt and quench on the learned potential PET-MAD-S 1.6 (with VASP's single points, to correct its pressure), 6 runs (98 to 103 atoms): 5,101 to 5,627 s each on 4 vCPUs (AMD EPYC).", "r²SCAN+rVV10 relaxation in VASP, 6 runs (98 to 103 atoms): 664 to 6,885 s each on 16 vCPUs (AMD EPYC, Intel Xeon).", "r²SCAN response to a field in VASP, 4 runs (98 to 103 atoms): 3,348 to 4,121 s each on 16 vCPUs (AMD EPYC).", "r²SCAN+rVV10 force constants in VASP, 4 runs (98 to 103 atoms): 1,152 to 1,550 s each on 16 vCPUs (AMD EPYC, Intel Xeon).", "r²SCAN+rVV10 elastic constants in VASP, 6 runs (98 to 103 atoms): 1,055 to 4,278 s each on 16 vCPUs (AMD EPYC, Intel Xeon).", "HSE06 levels in VASP, 4 runs (98 to 103 atoms): 306 to 501 s each on 16 vCPUs (AMD EPYC).", "r²SCAN optical spectrum in VASP, 4 runs (98 to 103 atoms): 855 to 1,256 s each on 16 vCPUs (AMD EPYC)."]}